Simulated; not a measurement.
{"formula": "Cu4GaSn", "space_group": "Cmcm", "property": "plasma frequency and Fermi velocity", "method": {"name": "r²SCAN", "program": "The DFT code and BoltzTraP2 26.3.1", "known_error": "In our tests on 28 metals, its plasma frequencies missed the measured ones by 13% in the median and were mostly too high, most of all in the magnets Fe and FeSn, at 1.7 and 2.6 times the measured."}, "notes": ["BoltzTraP2 interpolated the bands from 1410 irreducible k-points. The sums over the Fermi surface are at 300 K, without spin–orbit coupling. The plasma frequency is Drude's, unscreened. All electrons are taken to have one mean free path λ, which isn't calculated. Correlations that make electrons heavier are left out.", "The remaining notes are on the crystal's structure and ground state.", "r²SCAN puts grey tin, the reference for Sn, about 0.1 eV per atom too far below white tin, the metal (against the real difference in Mehl et al., arXiv:2010.07168). So a metal's formation energy can be about 0.1 eV too high for each Sn atom, as our fit to measured intermetallics also finds, with a wide scatter. That changes its energy above the hull only where elemental Sn is a competing phase."], "structure": {"cell": {"a": 3.784, "b": 17.698, "c": 5.1}, "sites": [["Cu", "4a", 0, 0, 0], ["Cu", "4c", 0, 0.4263, 0.25], ["Cu", "8f", 0, 0.1414, 0.4996], ["Ga", "4c", 0, 0.5723, 0.25], ["Sn", "4c", 0, 0.2731, 0.25]], "relaxed_in": "r²SCAN", "starting_structure": "a calculated one from the Alexandria database"}, "values": {"plasma_frequency_eV": 6.52, "rms_fermi_velocity_1e5_m_per_s": 9.34, "resistivity_times_mean_free_path_1e-16_ohm_m2": 11.3, "lowest_plasma_frequency_eV": 5.35, "highest_plasma_frequency_eV": 7.2, "resistivity_times_mean_free_path_along_best_axis_1e-16_ohm_m2": 9.72, "resistivity_times_mean_free_path_along_worst_axis_1e-16_ohm_m2": 15.8}, "ground_state": {"method": "r²SCAN", "program": "dft", "energy_above_hull_meV_per_atom": 27, "magnetic_order": "none"}, "notes_on_the_results": {"notes": ["The plasma frequency is 7.20 eV along a, 6.86 along c and 5.35 along b, with a root mean square of 6.52. On their own k-mesh, these sums have 0.27 states per eV and atom at the Fermi level.", "The resistivity times λ is 9.72 × 10⁻¹⁶ Ω m² along a, 10.1 along c and 15.8 along b, with a harmonic mean of 11.3."]}, "run_times": {"this_property": ["r²SCAN single point with band energies, 8 runs (12 atoms, 288 k-points): from 12 s (bands at 96 k-points) to 81 s (bands at 705 k-points) on 16 vCPUs, summing to 3.8 min.", "BoltzTraP2, band interpolation and Boltzmann transport, 4 runs (12 atoms, 8 bands): from 17 s (545 irreducible k-points) to 28 s (1,410 irreducible k-points) on 4 vCPUs (AMD EPYC), summing to 86 s.", "Together these used 67 vCPU-minutes."]}}